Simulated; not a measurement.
{"material": "amorphous P₁₅Ge₅Te₄₇S₃₃", "nominal_atomic_percent": {"Ge": 5.0, "P": 15.0, "S": 33.0, "Te": 47.0}, "how_its_cells_were_made": "A learned potential (a NEP) cooled 6 melts of about 100 atoms (starting temperature 1200 K) at 0.7 K/ps, under 0.3 GPa, and another, PET-MAD, annealed them. VASP, in r²SCAN+rVV10 without spin, then relaxed each glass's atoms and volume at 0 K. The melts were cooled under a load, which was chosen to bring six trial glasses near their measured densities. So fast a quench leaves more disorder than a real glass has, and the composition may really crystallise or unmix.", "caution": "Some of these results are doubtful; see the notes after them.", "cells": 6, "density": {"method": "The volume that VASP's r²SCAN+rVV10 gave after the learned potential's quench.", "known_error": "It was about 4% under the measured density in 32 chalcogenide glasses and films.", "g_per_cm3": 4.24}, "thermal_conductivity": {"method": "Calculated by the harmonic theory of Allen and Feldman, in r²SCAN+rVV10 without spin, by our plane-wave PAW DFT code. That relaxed each cell's atoms again at its volume, to 0.003 eV/Å, and found its force constants by perturbation theory, at 300 eV and Γ. They were interpolated to 4×4×4 wavevectors, with the long-ranged forces of the Born charges. Those forces are left out in cells 1, 2 and 5, where the filled and empty levels at that k-point, which may be a defect's, lie within 0.5 eV, and the levels there are smeared by 0.05 eV. A mode's diffusivity sums its couplings to the others by the heat flux, and we gave that sum's delta function a Gaussian's standard deviation of 0.41 to 0.43 meV, which is four spacings of the lower half of the modes. The modes have Bose–Einstein statistics, and the structure is frozen at every temperature. Anharmonicity, the long free paths of sound waves, any electrons' heat and a film's interfaces are left out.", "known_error": "It usually reads low, and it failed its check on changes. For about 35 chalcogenide glasses and films at room temperature, it gave a median of about 0.75 of the measured value, and 0.6 to 1.15 for eight in ten. Most bulk selenides read about 0.7, as did Ge₂Sb₂Te₅, the best-measured film, while one laboratory's films and two Te-rich glasses mostly read high. It followed the changes among bulk Ge–Ga–Se glasses, but among like tellurides it did worse than assuming none. Other temperatures are unchecked, and many such glasses soften or crystallise below 600 K.", "numerical_tests": "In tests on about ten chalcogenide cells, another k-point moved the value at 300 K by up to 4%, and the recommended 500 eV by about 1% at most. Leaving out the Born charges' forces lowered it by 2 to 6%. VASP's force constants, with our own sum, gave 7% more in one cell. Twice the atoms moved GeSe₂'s by −1 ± 3%.", "cautions": ["Some of these results are doubtful; see the notes after them."], "at_300_k_w_per_m_k": 0.135, "its_standard_error_over_the_cells": 0.005, "by_cell_at_300_k_w_per_m_k": {"1": 0.157, "2": 0.129, "3": 0.129, "4": 0.142, "5": 0.129, "6": 0.123}, "thermal_diffusivity_at_300_k_mm2_per_s": 0.11, "by_temperature_w_per_m_k": {"100 K": 0.123, "150 K": 0.13, "200 K": 0.133, "250 K": 0.134, "300 K": 0.135, "400 K": 0.136, "500 K": 0.136, "600 K": 0.137}, "notes_on_the_results": {"cautions": ["In cells 4, 5 and 6, some interpolated modes away from Γ are imaginary, and are left out."]}}, "minimum_thermal_conductivity": {"method": "Cahill and Pohl's formula, for comparison, with the speeds of sound from Voigt's averages of VASP's r²SCAN+rVV10 elastic constants. For those a learned potential proposed how the ions follow a strain.", "known_error": "It reads high. For about 35 chalcogenides, the value at 300 K was a median 1.3 times the measured one, and 1.1 to 2.1 for eight in ten. Such cells' Young's moduli average about 14% under the measured ones, so the speeds are probably a little low.", "longitudinal_and_transverse_speeds_km_per_s": [2.4, 1.31], "at_300_k_w_per_m_k": 0.28, "at_high_temperature_w_per_m_k": 0.28}, "thermodynamics": {"method": "Our harmonic sums over the same r²SCAN+rVV10 modes of our DFT code, at constant volume.", "known_error": "They weren't checked against measurements. They leave out anharmonicity, expansion, the glass transition and the configurational entropy.", "heat_capacity_j_per_g_k": {"100 K": 0.206, "150 K": 0.245, "200 K": 0.267, "250 K": 0.281, "300 K": 0.29, "400 K": 0.301, "500 K": 0.306, "600 K": 0.309}, "vibrational_entropy_at_300_k_j_per_k_and_mole_of_atoms": 39.8, "zero_point_energy_mev_per_atom": 32.2}, "vibrations": {"method": "Our sums over the same harmonic r²SCAN+rVV10 modes and Allen–Feldman diffusivities of our DFT code, with the cells pooled. A participation ratio is 1 where all atoms share a mode's energy equally.", "known_error": "They weren't checked against measurements. In four cells of various glasses, VASP's wavenumbers agreed within about 5 cm⁻¹ (root mean square). So small a cell describes the lowest band poorly, and overstates a localised mode's participation ratio.", "columns": ["per cent of the modes", "their mean diffusivity in mm²/s", "per cent of the conductivity at 300 K", "their mean participation ratio at Γ", "per cent of the infrared intensity at Γ, by the Born charges of cells 3, 4 and 6"], "by_wavenumber_per_cm": {"0 to 50": [17.2, 0.278, 47.5, 0.35, 3.2], "50 to 100": [24.6, 0.149, 36.0, 0.35, 9.2], "100 to 150": [15.1, 0.064, 9.3, 0.23, 9.4], "150 to 200": [14.5, 0.033, 4.6, 0.16, 6.0], "200 to 250": [4.9, 0.015, 0.7, 0.11, 4.0], "250 to 300": [3.4, 0.012, 0.3, 0.06, 5.7], "300 to 350": [3.9, 0.008, 0.3, 0.06, 8.8], "350 to 400": [5.4, 0.019, 0.8, 0.09, 19.8], "400 to 450": [5.1, 0.011, 0.4, 0.08, 10.8], "450 to 500": [3.2, 0.007, 0.1, 0.05, 7.4], "500 to 550": [1.1, 0.003, 0.0, 0.04, 3.1], "550 to 600": [0.3, 0.002, 0.0, 0.03, 3.6], "600 to 650": [0.7, 0.002, 0.0, 0.03, 4.3], "650 to 700": [0.7, 0.003, 0.0, 0.03, 4.9]}}, "dielectric_response": {"method": "Perturbation theory in r²SCAN+rVV10 by our DFT code, on one shifted k-point, with the ions' part from the harmonic modes at Γ. One soft mode can dominate that part in a cell, so these are medians over cells 3, 4 and 6.", "known_error": "These weren't checked against measurements, and defect levels in a quenched cell's gap can inflate them. In 99 chalcogenide cells the electronic constant was a median 6% above that of a method in VASP, and the static one 9%. In cells 3, 4 and 6, the program warned that the k-points may be too few for this response.", "electronic_dielectric_constant": 10.9, "static_dielectric_constant": 21.9, "mean_born_charges_e": {"Ge": 2.91, "P": 1.79, "S": -1.51, "Te": 0.22}}, "notes_on_the_results": {"caution": ["Some or all of this glass's cells have partly unmixed, into domains about as wide as a cell. So the values can depend on the cell's size, and needn't be a uniform glass's. "]}, "run_times": ["r²SCAN+rVV10 relaxation, perturbation theory and Allen–Feldman sums in our DFT code, 3 runs (97 to 103 atoms): 633 to 737 s each on 16 vCPUs (AMD EPYC).", "r²SCAN+rVV10 relaxation, perturbation theory with a field and Allen–Feldman sums in our DFT code, 3 runs (97 to 103 atoms): 992 to 1,010 s each on 16 vCPUs (AMD EPYC)."]}